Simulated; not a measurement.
{"formula": "YMg3Ag2", "space_group": "C2/m", "property": "electric field gradients and quadrupole couplings", "method": {"name": "r²SCAN", "program": "dft", "known_error": "In our tests on 74 crystals, 83 quadrupole couplings of various elements lay typically 10% from the measured ones, and within 25% four times in five, though small ones can be far off."}, "notes": ["The gradients are for atoms at rest. Vzz is the tensor's principal value of largest size. A coupling is the size of eQVzz/h, for the isotope's tabulated quadrupole moment Q (Stone, IAEA, INDC(NDS)-0833, 2021). A site's number counts its element's sites in the structure's order."], "caution": "Some of these results are doubtful; see the notes after them.", "structure": {"cell": {"a": 16.296, "b": 4.33, "c": 8.282, "beta": 112.42}, "sites": [["Y", "4i", 0.1186, 0, 0.1516], ["Mg", "4i", 0.053, 0, 0.6884], ["Mg", "4i", 0.3137, 0, 0.1021], ["Mg", "4i", 0.347, 0, 0.5086], ["Ag", "4i", 0.2335, 0, 0.7222], ["Ag", "4i", 0.4929, 0, 0.1627]], "relaxed_in": "r²SCAN", "starting_structure": "a calculated one from the Alexandria database"}, "values": {"sites": {"Y": {"Vzz_1e21_V_per_m2": 5.78, "asymmetry": 0.49}, "Mg1": {"Vzz_1e21_V_per_m2": -0.86, "asymmetry": 0.24, "Vzz_axis": "at 53° to its shortest bond (to Ag)", "isotope": "25Mg", "quadrupole_coupling_size_MHz": 4.15, "highest_NQR_line_MHz": 1.23}, "Mg2": {"Vzz_1e21_V_per_m2": -0.66, "asymmetry": 0.36, "Vzz_axis": "at 62° to its shortest bond (to Ag)", "isotope": "25Mg", "quadrupole_coupling_size_MHz": 3.19, "highest_NQR_line_MHz": 0.933}, "Mg3": {"Vzz_1e21_V_per_m2": -1.55, "asymmetry": 0.38, "Vzz_axis": "at 50° to its shortest bond (to Ag)", "isotope": "25Mg", "quadrupole_coupling_size_MHz": 7.45, "highest_NQR_line_MHz": 2.18}, "Ag1": {"Vzz_1e21_V_per_m2": null}, "Ag2": {"Vzz_1e21_V_per_m2": -4.93, "asymmetry": 0.45}}}, "ground_state": {"method": "r²SCAN", "program": "dft", "energy_above_hull_meV_per_atom": 70, "magnetic_order": "none"}, "notes_on_the_results": {"notes": ["In 10²¹ V/m², Vzz comes out as +1.06 (asymmetry 0.63) at Ag1. That isn't given as a value, since it changes much with the k-points.", "At Mg2, a coarser mesh of k-points changes the gradient by 8%.", "At Y and Ag2, a coarser mesh of k-points may change the gradient by up to a quarter, or by 0.04 × 10²¹ V/m² where it is small."]}, "run_times": {"this_property": ["r²SCAN single point with electric field gradients, 2 runs (12 atoms): 14 s (864 k-points) and 22 s (384 k-points) on 16 vCPUs."]}}